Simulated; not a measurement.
{"formula": "SrIrIn3", "space_group": "P2_1/m", "property": "Bader charges", "method": {"name": "r²SCAN, with Bader's analysis of the density", "program": "our DFT code", "known_error": "In our tests on over 100 crystals, our DFT code's and VASP's mean charges of an element differed by 0.01 e in the median, and by about 0.3 e at most, in perchlorates, where our DFT code's match a calculation with all the electrons."}, "notes": ["Sites are numbered by element in the order of the structure's list, and are given only where an element's atoms differ by 0.05 e or more.", "A Bader charge is not an oxidation state: in a salt it's usually smaller, and in an alloy it also counts how the atoms share the space.", "Our own script averages the atoms' charges, and gives any maximum of the density on a bond between two like atoms of a non-metal or metalloid to those atoms.", "Electrons between the atoms, as in an electride, count as an atom's unless the density has a maximum there.", "The values leave out spin–orbit coupling."], "values": {"mean_charges_e": {"Sr": 1.34, "Ir": -1.48, "In": 0.05}, "charges_of_unlike_sites_e": {"In1": -0.24, "In2": 0.31, "In3": 0.07}, "mean_basin_volumes_Å3": {"Sr": 21.0, "Ir": 26.2, "In": 25.8}}, "structure": {"cell": {"a": 7.495, "b": 4.492, "c": 7.68, "beta": 105.74}, "sites": [["Sr", "2e", 0.206, 0.25, 0.179], ["Ir", "2e", 0.454, 0.25, 0.736], ["In", "2e", 0.0828, 0.25, 0.6544], ["In", "2e", 0.6475, 0.25, 0.4831], ["In", "2e", 0.6531, 0.25, 0.0895]], "relaxed_in": "r²SCAN", "starting_structure": "a calculated one from the Alexandria database"}, "ground_state": {"method": "r²SCAN", "program": "our DFT code", "energy_above_hull_meV_per_atom": 49, "magnetic_order": "none"}, "notes_on_the_results": {"notes": ["The remaining notes are on the crystal's structure and ground state.", "Another structure of this formula, one from Alexandria in space group Pnma, lies 30 meV per atom below the crystal."]}, "run_times": {"this_property": ["Our DFT code, r²SCAN single point with Bader charges (10 atoms, 336 k-points): 10 s on 16 vCPUs (AMD EPYC)."]}}